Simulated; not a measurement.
{"step": "Rh(CH2CHCH2)(CO)2* + O* → Rh(CH2CHCH2)(CO)* + CO2*", "covered_by": "O*, 8 in the cell, or 7.5 a nm²", "face": "Rh(211)", "about": "Part of a network of reactions for the thermal atomic layer deposition of Rh on itself. The slab was cut from the crystal at rev-vdW-DF2's lattice (a = 3.811 Å), and is 8.4 Å thick, with its lowest 50% of atoms held. It has (111) terraces three atoms wide, between (100) steps. In rev-vdW-DF2's tests of this slab with Cl, CO and an adatom, a finer k-mesh than the energies' moved an energy of adsorption by up to 0.02 eV (1.3%), a wider cell (where the site was the same) by 0.006 eV (0.4%), and more held layers by 0.03 eV (1.7%), where the percentages are of those energies' mean size. The clean slab has no moment in rev-vdW-DF2, but r²SCAN+rVV10 has a magnetic state that is 2 meV an atom lower, which isn't used.", "method": "Plane-wave PAW DFT in our DFT code. rev-vdW-DF2 made the structures and vibrations, from starts that learned potentials proposed, and r²SCAN+rVV10, optB88-vdW and RPBE are single points on those structures. optB88-vdW is close kin to rev-vdW-DF2, so their agreement shows little. RPBE has no dispersion, so it binds large fragments too weakly, to the slab and to each other. A star marks what is adsorbed. Energies are electronic, with no zero-point energy unless they say so. PET-MAD ran with D3 dispersion. The slab is Rh72, with its lowest 36 atoms held, in a cell of 1.07 nm² by 25 Å, with a dipole correction. Its k-mesh is 2×2 shifted for structures and 3×3 for energies, which are extrapolated from a Gaussian smearing of 0.2 eV. Each energy had a search for lower electronic states. rev-vdW-DF2's also tested for a magnet, and the other methods have spin only where it found one. In a bond or a structure the slab's atoms are marked (s) and the layer's (l), and z is from the slab's highest atom under the layer alone. Atoms count as bonded within 1.22 times the sum of their covalent radii plus 0.1 Å, and hollows of different stacking aren't told apart. Wavenumbers are with the slab held still, so by the reduced mass the stretch of a bond to one of its atoms is too low, by up to about half where that atom is much the lighter. The layer is held still too, so the stretch of a heavy atom's bond to one of its light atoms can be several times too low. The layer's copies are spectators, and whatever the equation names is added to them. Every structure has that same count, which stay whole on the slab but are arranged anew, and its energy is taken against the layer alone, as its own search arranged it, which needn't be the lowest way. What is added can squeeze the spectators into the rest of a small cell, which can cost more than on a wide face at this coverage. Only a metal atom that is added, bare or in a complex, may bond to spectators, and not if one of its ligands is their like. Any other bond to one counts as another species, and so as another step. Whether such a layer would form, or last at a process's temperature, isn't tested here. Each reactant and product is at its lowest found, in a cell of its own with the whole layer. But Rh(CH2CHCH2)(CO)2* was sought by landing the free molecule, so a lower form may lie behind a barrier. A path may pass through such a form, and the values still count from the given one.", "the_layer_alone_in_rev-vdW-DF2": {"copies_by_their_bonds": {"O to 3 Rh": 8}}, "search": "The learned potential PET-MAD began 18 scans and 40 guesses with the bonds half made, tried tops in 112 further arrangements of the spectators, and refined the lowest. DFT tried 1 of its lowest paths, and a lower one may exist. Moves between sites, of the spectators too, are taken to be faster than the step.", "known_errors": ["Against 15 barriers of small molecules on Ru, Rh, Ir and NiAl, derived from measurements (three are those of functionals that match molecular beams, one of them RPBE), the mean absolute error was 0.41 eV (46% of the mean size) in rev-vdW-DF2, 0.50 (55%) in r²SCAN+rVV10, 0.35 (39%) in optB88-vdW and 0.16 (18%) in RPBE. On average rev-vdW-DF2 put the 7 from the gas 0.56 eV (77%) too low, the 5 splittings on the surface 0.29 eV (31%) too low and the 3 recombinations 0.28 eV (22%) too high. In rev-vdW-DF2, 29 differences between them of over 0.2 eV (0.87 on average) were 58% off, and 86% had the right sign. So rev-vdW-DF2 missed our pass mark (0.2 eV and 25%, with differences under 50% off and 85% right in sign). RPBE met it. Trends between faces are barely tested. No measured case had a halogen, a precursor or a large ligand, or was on Mo or a silicide.", "In all 26 whole reactions that were checked against tabulated enthalpies (of metal halides, carbonyls and RuO₄), all four methods put the way from the gaseous precursor to the film too far uphill, by a mean 1.6 to 1.9 eV a molecule (47% to 57% of the mean size). Their spread doesn't show this error, and how it's shared among the steps is unknown.", "That check is of clean faces. Among spectators only two values were checked, water's binding among O on Ru and CO's barrier to burning among O on Rh (with 0.44 of a layer, against the measured 0.5), and the mean absolute error was 0.18 eV (20% of the mean size) in rev-vdW-DF2, 0.33 (37%) in r²SCAN+rVV10, 0.18 (21%) in optB88-vdW and 0.27 (30%) in RPBE. These are too few for a pass.", "A lower arrangement may exist. A fragment that is no step's reactant has seldom had such a start.", "Of 161 random states and tops on covered faces, a search twice as long from another seed found one lower by over 0.1 eV for 29 (18%), by 1.12 eV at most, and only a higher one for 25. It found one for 1 of the 2 that had none.", "In 14 random cases with no spin in the narrower cells, VASP's r²SCAN+rVV10 gave the saddles' heights over their two ends within 0.008 eV of this program's on average (1.0% of their mean size), and 0.04 eV at worst."], "outcome": "The top is a saddle that was converged on DFT's forces, with a negative curvature along its mode. DFT relaxations from its two sides gave the structures before and after it. Those could stop at 0.05 eV/Å, so either may be a shelf and no true minimum. It's the highest point of a path of several stages, not all of which DFT followed.", "top_above_the_reactants_eV": {"covered": {"rev-vdW-DF2": 1.34, "r²SCAN+rVV10": 1.45, "optB88-vdW": 1.34, "RPBE": 1.34, "range": "0.11 eV, 8% of their mean size (0.11 eV without RPBE)"}, "clean": {"rev-vdW-DF2": 1.48, "r²SCAN+rVV10": 1.56, "optB88-vdW": 1.47, "RPBE": 1.66}}, "rates": {"about": "By transition-state theory, at kT/h over the highest in free energy of the top and the two sides, with no tunnelling, diffusion or count of equivalent paths. Where two fragments meet, a constant is per site, and is to be multiplied by both coverages. The adsorbate's atoms vibrate harmonically on a rigid slab, with imaginary modes and those under 50 cm⁻¹ raised to that, which understates the entropy of what is loosely bound. They leave out the layer's own vibrations and the entropy of its arrangements. The products apart have no energy here, so no rise to them is counted.", "°C": [200, 300, 400], "forward": {"rev-vdW-DF2_zero_point_change_to_the_top_eV": -0.04, "rev-vdW-DF2_prefactor_over_the_top_at_300_°C_per_s": "9.7e+12", "log10_rate_constant_per_s": {"rev-vdW-DF2": [-0.9, 1.5, 3.3], "r²SCAN+rVV10": [-2.1, 0.5, 2.4], "optB88-vdW": [-1.0, 1.5, 3.2], "RPBE": [-1.0, 1.5, 3.2], "range": [1.2, 1.0, 0.9], "range_without_RPBE": [1.2, 1.0, 0.9]}}}, "in_rev-vdW-DF2": {"apart": {"Rh(CH2CHCH2)(CO)2*": "Rh to 5 Rh; C to 2 Rh; C to 1 Rh (×2)", "O*": "O to 3 Rh", "CO2*": "no bond to the slab"}, "along_the_path": {"before": {"eV_against_the_top_on_the_structures_mesh": -0.77, "parting_Rh1–O11_Å": 2.24, "forming_C10–O14_Å": 3.03, "bonded": "Rh to 5 Rh; C to 1 Rh (×3); C to 3 Rh; O to 2 Rh"}, "top": {"eV_against_the_top_on_the_structures_mesh": 0.0, "parting_Rh1–O11_Å": 2.36, "forming_C10–O14_Å": 1.92, "bonded": "Rh to 5 Rh; C to 1 Rh (×3); C to 2 Rh; O to 2 Rh"}, "after": {"eV_against_the_top_on_the_structures_mesh": -1.09, "parting_Rh1–O11_Å": 2.15, "forming_C10–O14_Å": 1.3, "bonded": "Rh to 5 Rh; C to 1 Rh (×4); O to 2 Rh"}}, "at_the_top": {"bonds_to_the_slab_Å": {"Rh1–Rh(s)": [2.61, 2.67, 2.68, 2.79, 2.97], "C2–Rh(s)": [2.12], "C5–Rh(s)": [2.27], "C10–Rh(s)": [2.0, 2.07], "C12–Rh(s)": [2.01], "O14–Rh(s)": [1.93, 2.02]}, "own_bonds_Å": {"C2–C5": 1.45, "Rh1–C7": 2.12, "C5–C7": 1.45, "Rh1–O11": 2.36, "C10–O11": 1.2, "Rh1–C12": 1.95, "C12–O13": 1.18}, "bader_charge_e": -0.59, "bader_charges_e": {"Rh1": 0.36, "C2": -0.1, "C5": -0.07, "C7": -0.1, "C10": 0.89, "O11": -1.08, "C12": 0.88, "O13": -1.05, "O14": -0.66}, "work_function_eV": {"the_layer_alone": 5.71, "with_it": 5.82}, "wavenumbers_cm-1": "383i 68 74 80 128 133 135 156 185 218 231 278 296 361 383 389 420 422 432 456 489 537 563 718 745 918 938 975 999 1028 1154 1182 1338 1415 1419 1634 1826 2971 2987 3022 3060 3070", "to_the_nearest_spectators_Å": ["H3–O(l) 2.28", "C2–O(l) 2.74", "C12–O(l) 3.04"], "structure_Å": "Rh1 0.00 0.00 0.81; C2 1.53 -3.30 1.83; H3 2.41 -2.66 1.81; H4 1.66 -4.22 2.41; C5 0.26 -2.62 2.06; H6 -0.57 -3.25 2.39; C7 0.25 -1.24 2.51; H8 1.22 -0.85 2.85; H9 -0.57 -0.98 3.19; C10 1.85 1.88 0.98; O11 1.57 1.30 2.00; C12 -1.72 0.65 1.43; O13 -2.06 1.40 2.27; O14 2.35 3.69 1.37; Rh(s) -1.37 0.95 -1.65; Rh(s) 0.66 -0.73 -1.69; Rh(s) 1.06 1.81 -0.85; Rh(s) -0.57 -2.41 -0.04; Rh(s) -2.64 -0.53 0.09; Rh(s) 1.37 -4.13 -0.11; Rh(s) 3.51 2.69 0.05; Rh(s) 1.38 4.37 -0.15; O(l) 3.33 -1.52 0.05; O(l) 1.74 -5.84 0.81; O(l) -4.46 -0.57 0.92"}}, "notes": ["Rh(CH2CHCH2)(CO)2* is bound differently on the clean face (Rh to 5 Rh; C to 2 Rh; H to 1 Rh; C to 1 Rh (×3)), so the two faces' values are of unlike states.", "CO2* is bound differently on the clean face (O to 1 Rh; C to 3 Rh; O to 2 Rh), so the two faces' values are of unlike states."], "doubts": ["Some of these results are doubtful; see the notes after them."], "notes_on_the_results": {"doubts": ["Past the top the new bond has formed, but the products are still joined. DFT didn't follow the rest of the way, so the barrier may be too low.", "On the clean face, past the top the new bond has formed, but the products are still joined. DFT didn't follow the rest of the way, so the barrier may be too low."]}, "run_times": ["a search for a fragment's layers with the learned potential PET-MAD (97 atoms): 5,657 s on 16 vCPUs (AMD EPYC).", "anneals by molecular dynamics, and relaxations with a learned potential, and not DFT (80 atoms): 47 s on one shared H100.", "relaxations with a learned potential, and not DFT (80 atoms): 1 s on one shared H100.", "rev-vdW-DF2 relaxation of a slab in our DFT code, 5 runs (80 atoms): 70 to 134 s each on 16 vCPUs (AMD EPYC).", "rev-vdW-DF2 single point on a slab in our DFT code, with a search for lower electronic states, 3 runs (80 to 94 atoms): 40 to 693 s each on 16 vCPUs (AMD EPYC, Intel Xeon).", "a search for a fragment's poses with the learned potential PET-MAD (85 atoms): 1,250 s on 16 vCPUs (AMD EPYC).", "a search for a step's saddles with the learned potential PET-MAD, 2 runs (86 to 94 atoms): 3,129 to 3,502 s each on 16 vCPUs (AMD EPYC, Intel Xeon).", "a search for a fragment's poses among spectators with the learned potential PET-MAD (93 atoms): 792 s on 16 vCPUs (AMD EPYC).", "rev-vdW-DF2 search for a saddle and its ends in our DFT code, with the learned potential PET-MAD choosing the steps (94 atoms): 1,002 s on 16 vCPUs (Intel Xeon).", "r²SCAN+rVV10 single point on a slab in our DFT code, with a search for lower electronic states, 2 runs (80 to 94 atoms): 211 to 245 s each on 16 vCPUs (AMD EPYC).", "optB88-vdW single point on a slab in our DFT code, with a search for lower electronic states, 2 runs (80 to 94 atoms): 72 to 116 s each on 16 vCPUs (AMD EPYC).", "RPBE single point on a slab in our DFT code, with a search for lower electronic states, 2 runs (80 to 94 atoms): 46 to 168 s each on 16 vCPUs (AMD EPYC, Intel Xeon).", "rev-vdW-DF2 force constants of an adsorbate by finite differences in our DFT code, 3 runs (94 atoms): 427 to 1,274 s each on 16 vCPUs (AMD EPYC, Intel Xeon)."]}